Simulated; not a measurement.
{"property": "capture of carriers at a defect's level", "host": "bixbyite In₂O₃", "formula": "In2O3", "space_group": "Ia-3", "defect": "Ga on a site of In next to N on a site of O", "symbol": "Ga_In–N_O", "level": "(+3/+2)", "lies_on": "site 2 of In's 2 kinds (6 O at a mean 2.19 Å in the crystal)", "series": ["Capture at the levels of Ga_In–N_O in bixbyite In₂O₃", "Capture at the (+3/+2) level of Ga_In in bixbyite In₂O₃, alone and with a neighbouring defect", "Capture at the (+3/+2) level of N_O in bixbyite In₂O₃, alone and with a neighbouring defect"], "method": "Every value is calculated by DFT, and not measured, in our plane-wave PAW DFT code. Each is under its method's name: the screened hybrid HSE06; DD-r²SCAN, which is r²SCAN with a share of 1/ε∞ = 0.232 of unscreened exact exchange; the middle-range hybrid HISS; or plain r²SCAN, whose gap is too narrow. The cell has 160 sites, on r²SCAN's lattice, with one mean-value k-point and smooth cutoffs centred on 510 eV (HSE06 and HISS) and 540 eV (DD-r²SCAN and r²SCAN). Each charge's start came from a search of many sites, shapes and spins in r²SCAN and HSE06, on an earlier build. HSE06 relaxed those starts. To find two states that a downhill path joins, one charge's structure is then given the other charge and relaxed. Each method relaxed both states at those spins, and followed each along the line through the minima, with closed shells kept unpolarised. Lower electronic states were searched for at both minima's structures, and not at the other points. The points take a looser SCF tolerance than the default, which moved a test's energy by under 0.2 meV. Where the carrier leaves its orbital on the defect, the difference of the two curves is extended as a straight line. Levels have Kumagai and Oba's correction (Phys. Rev. B 89, 195205), and count from that method's own band edges. The ions beyond the cell are added, as a second vibration that a point charge displaces, to the relaxation energies, Huang–Rhys factors, light, barriers and cross-sections. Cross-sections follow Alkauskas, Yan and Van de Walle (Phys. Rev. B 90, 075202), on each method's anharmonic curves. All take HSE06's electron–phonon coupling with the bands within 26 meV of the edge, uncorrected for the cell's charge, and a point charge's Sommerfeld factor at HSE06's harmonic mean mass. That analysis is by our own code. There is no spin–orbit coupling, dispersion term, vibrational entropy or narrowing of the gap by vibrations.", "lab_check": {"result": "This kind missed most of the marks that were set before it was compared with measurements. Only its levels passed. The figures are HSE06's, mostly for Si, Ge and GaN, and no gate oxide or silicon nitride was checked.", "levels": "Passed in HSE06 and DD-r²SCAN, and missed in the other two. 55 of 57 were found, and missed by 0.13 eV on average (10% of the gap), and by up to 0.67. DD-r²SCAN's missed by 0.13, HISS's by 0.18 and r²SCAN's by 0.28. Differences within a host missed by 0.14 eV, which is 90% of their mean size, though those over 0.2 eV had the right sign in 93% of pairs. The only three in oxides (Ga₂O₃ and ZnO) were all about 0.4 eV too shallow (34 to 71% of their depth). HSE06's gaps of GaN and AlN are 8% too narrow, and the other hybrids' 5 to 16% too wide. Oxides' gaps may be further off.", "relaxation_energies": "Missed. 20 were too large by 0.17 eV on average (53% of the measured mean), as an offset and not a factor, and the other hybrids' were larger still. In GaN about 0.07 eV of that comes from how the measured ones are defined. Changes within a host were good to 28%, and those over 0.1 eV had the right sign in 96% of pairs. Ten phonon energies were 37% too low, largely as they leave out the ions beyond the cell.", "light": "Missed. All 16 energies were too low, by 0.45 eV on average (17%; DD-r²SCAN's missed by 12% and HISS's by 11%) and by up to 1.3 in ZnO, though changes over 0.2 eV within a host all had the right sign. Ten widths in GaN were within 11% on average, but their order was unreliable.", "cross_sections": "Missed badly. 30 of 44 got a value. The 16 that release under three times their relaxation energy were off by a median factor of 10, and by up to 10⁵. The other 14 were off by a median factor of about 6,000, and by up to 10¹⁰ or more, nearly all too low, as were all 7 at attractive centres.", "barriers": "Missed. The cross-sections' own had a value for only 11, which missed by 0.02 eV on average, or as much as their size. Of the 16 classical barriers on the curves, 8 were under 0.1 eV, and the rest were 0.12 to 2.3 eV. So a high barrier or a small cross-section here doesn't show that the real capture is slow."}, "known_error": "A random sample, of 69 levels of 25 defects, was repeated in HSE06 in a cell about twice as large, at one k-point. In gaps over 2 eV the levels moved by 0.3% of the gap on average, the relaxation energies by 1.5% of their mean and the barriers by 5% of theirs. In narrower gaps those were 1.3%, 7% and 27%, the last mostly in a few cases. Cross-sections typically moved under twofold, but at worst by over 10⁵ (in Ge). By the later, fuller set of those repeats, about one in nine distances between the minima, and one in seven Huang–Rhys factors, moved by 10% or more. Searching 26 crossings in all coordinates changed their barriers by about 20% of their mean, and lowered 5 by over 0.1 eV. In a small cell, VASP's HSE06 repeated 172 sums of the two relaxation energies to 0.3% of their mean in the wider gaps, and to 0.5% in the narrower. In one more it ended in another electronic state, and was 55% higher. A barrier that rests on an extended curve is rough. Searching 61 defects again, with three times the random moves, found a lower state at 7 of their 183 stable charges (4%).", "definitions": "Q is the mass-weighted distance along the straight line from the higher charge's minimum (x = 0) to the lower's (x = 1). A charge's relaxation energy is its energy at the other's structure above its own minimum. Its phonon energy is from the cell's curvature along Q about that minimum, and its Huang–Rhys factor counts the phonons in its relaxation. A barrier on the curves is the least classical energy at which the two states meet, with the carrier at its band's edge. Tunnelling or a crossing off the line can make a real activation energy far lower, and a repulsive centre's field adds to it. Marcus's is (released − λ)²/4λ, for the mean relaxation energy λ, where the two are within twofold. A capture is inverted if it releases more than the final charge's relaxation energy. Light's energies are vertical ones, between the level and that band's edge. They're given where they lie in the gap and both charges keep the carrier on the defect, and don't show that it glows. A width is at half height, for a Gaussian. It takes one vibration along the line for all those in the cell, and so is narrower than they would give wherever soft and stiff ones both take part. A cross-section is for direct capture by many phonons alone, into one final structure, and is the coefficient over √(3kT/m), with the density-of-states mass. It leaves out capture through excited or hydrogen-like states, other vibrations, Auger capture and light, so a real one can be far larger. The carrier is taken to be in its band, though many oxides trap holes by themselves. A host's atom between the sites, with an empty site beside it, has sometimes just swung aside by about 1 Å, with its bonds whole. A small v is a vacancy.", "notes_with_values_in_HSE06_unless_they_name_another_method": ["In this host HSE06 traps a hole with no defect, about 0.12 eV from its band's edge. So a defect binds one only by as much as its level is deeper than that.", "Some of these results are doubtful; see the notes after them."], "band_gap_eV": {"HSE06": 2.6, "DD-r²SCAN": 3.52, "HISS": 3.55, "r²SCAN": 1.67}, "level_above_valence_band_eV": {"HSE06": 1.21, "DD-r²SCAN": 1.71, "HISS": 1.7, "r²SCAN": 0.46}, "distance_between_the_minima_u½Å": {"HSE06": 3.51, "DD-r²SCAN": 3.41, "HISS": 3.46, "r²SCAN": 3.32}, "longest_move_of_an_atom_Å": {"HSE06": 0.23, "DD-r²SCAN": 0.22, "HISS": 0.23, "r²SCAN": 0.2}, "part_of_each_relaxation_energy_from_ions_beyond_the_cell_eV": 0.22, "states": [{"charge": 3, "net_spin_μB": 2, "structure_in_HSE06": "One N lies between the sites, with 1 O at 1.23 Å and 1 Ga at 2.05 Å. One Ga lies 0.58 Å from a 6-fold site of In, with 4 O at 1.88 to 1.97 Å and 1 N at 2.05 Å. A 4-fold site of O is empty, 1.17 Å from the N and 2.55 Å from the Ga. Those two atoms are 2.05 Å apart. Of the host's other atoms, these have drawn apart: In–O from 2.23 to 2.98 Å.", "relaxation_is_a_rough_one_from_an_extended_curve_in": "r²SCAN", "relaxation_energy_eV": {"HSE06": 1.28, "DD-r²SCAN": 1.36, "HISS": 1.44, "r²SCAN": 1.05}, "phonon_energy_meV": {"HSE06": 27, "DD-r²SCAN": 29, "HISS": 30, "r²SCAN": 27}, "Huang_Rhys_factor": {"HSE06": 42.0, "DD-r²SCAN": 42.0, "HISS": 45.0, "r²SCAN": 34.0}}, {"charge": 2, "net_spin_μB": 1, "structure_in_HSE06": "One N lies between the sites, with 1 O at 1.35 Å, 1 Ga at 1.92 Å and 1 In at 2.55 Å. One Ga lies 0.43 Å from a 6-fold site of In, with 4 O at 1.91 to 2.05 Å and 1 N at 1.92 Å. A 4-fold site of O is empty, 1.22 Å from the N and 2.42 Å from the Ga. Those two atoms are 1.92 Å apart.", "relaxation_is_a_rough_one_from_an_extended_curve_in": "r²SCAN", "relaxation_energy_eV": {"HSE06": 1.27, "DD-r²SCAN": 1.34, "HISS": 1.4, "r²SCAN": 1.14}, "phonon_energy_meV": {"HSE06": 28, "DD-r²SCAN": 29, "HISS": 30, "r²SCAN": 28}, "Huang_Rhys_factor": {"HSE06": 40.0, "DD-r²SCAN": 41.0, "HISS": 43.0, "r²SCAN": 36.0}}], "electron_capture": {"reaction": "Ga_In–N_O(+3) + e⁻ → Ga_In–N_O(+2)", "centre": "attractive", "energy_released_eV": {"HSE06": 1.39, "DD-r²SCAN": 1.81, "HISS": 1.84, "r²SCAN": 1.21}, "barrier_rests_on_an_extended_curve_in": "HSE06, DD-r²SCAN, HISS and r²SCAN", "barrier_on_the_curves_eV": {"HSE06": 0.0, "DD-r²SCAN": 0.05, "HISS": 0.04, "r²SCAN": 0.0}, "Marcus's_barrier_eV": {"HSE06": 0.0, "DD-r²SCAN": 0.04, "HISS": 0.03, "r²SCAN": 0.0}, "emitted_light_eV": {"HSE06": 0.13, "DD-r²SCAN": 0.46, "HISS": 0.44}, "absorbed_light_that_frees_the_carrier_eV": {"DD-r²SCAN": 3.17, "HISS": 3.29}, "direct_multiphonon_cross_section_at_300_K_cm²": {"HSE06": 1.6e-13, "DD-r²SCAN": 4.5e-14, "HISS": 5.3e-14, "r²SCAN": 1.5e-13}, "its_range_among_the_hybrids_in_decades": 0.6, "in_HSE06": {"coupling_eV_per_u½Å": 0.022, "coupling_taken_at": "Ga_In–N_O(+2)", "Sommerfeld_factor_at_300_K": 22.0, "coefficient_at_300_K_cm³_per_s": 4e-06, "cross_section_cm²": {"150 K": 3.5e-13, "450 K": 9.7e-14}, "its_activation_energy_near_300_K_eV": -0.03}}, "hole_capture": {"reaction": "Ga_In–N_O(+2) + h⁺ → Ga_In–N_O(+3)", "centre": "repulsive", "energy_released_eV": {"HSE06": 1.21, "DD-r²SCAN": 1.71, "HISS": 1.7, "r²SCAN": 0.46}, "barrier_on_the_curves_eV": {"HSE06": 0.0, "DD-r²SCAN": 0.03, "HISS": 0.01}, "Marcus's_barrier_eV": {"HSE06": 0.0, "DD-r²SCAN": 0.02, "HISS": 0.01, "r²SCAN": 0.09}, "emitted_light_eV": {"DD-r²SCAN": 0.35, "HISS": 0.26}, "absorbed_light_that_frees_the_carrier_eV": {"HSE06": 2.48, "DD-r²SCAN": 3.06, "HISS": 3.1}, "doubts_on_the_cross_section": "The coupling along the line is very weak, as it is where symmetry forbids it, so other vibrations, or a band just past the edge, may carry the capture. A point charge overstates the repulsion of so heavy or weakly screened a carrier.", "direct_multiphonon_cross_section_at_300_K_cm²": {"HSE06": "under 1e-24", "DD-r²SCAN": "under 1e-24", "HISS": "under 1e-24", "r²SCAN": "under 1e-24"}, "in_HSE06": {"coupling_eV_per_u½Å": 0.0031, "coupling_taken_at": "Ga_In–N_O(+3)", "Sommerfeld_factor_at_300_K": 2.3e-10}}, "agreement_between_methods": {"the_level_lies": {"in the gap's lower half": "HSE06, DD-r²SCAN, HISS and r²SCAN"}, "the_lower_barrier_on_the_curves_is": {"neither, within 0.05 eV or both too high": "HSE06, DD-r²SCAN and HISS", "the electron's": "r²SCAN"}, "the_electron's_capture_is": {"inverted": "HSE06, DD-r²SCAN, HISS and r²SCAN"}, "the_hole's_capture_is": {"not inverted": "HSE06 and r²SCAN", "inverted": "DD-r²SCAN and HISS"}, "range_of_λ_among_the_hybrids_as_percent_of_its_mean": 11}, "atoms_in_HSE06": {"orbital_that_takes_the_carrier": "By Löwdin's projections at x = 0.5 and one k-point, which can make like atoms differ, it has 40% on N1 (mostly p) and 32% on O1 (mostly p), and 1% on the half of the atoms that is furthest from the defect.", "bonds_and_near_distances_that_change_most_Å_from_+3_to_+2": ["In1–N1 2.879 → 2.547", "In5–O1 2.482 → 2.266", "N1–Ga1 2.054 → 1.922", "O1–N1 1.234 → 1.349", "In4–O1 2.442 → 2.346", "In1–O9 2.091 → 2.173"], "columns": "atom | place at x = 0, in Å from the defect's middle | move to x = 1, in Å | moments at x = 0 and 1, in μB | Bader charges likewise", "nearest_atoms": ["N1 | 0.65 -0.19 0.24 | 0.01 -0.19 -0.13 | 1.03 0.63 | -0.15 -0.51", "Ga1 | -1.39 -0.37 0.42 | 0.15 0.01 -0.01 | 0.08 0.03 | 1.95 1.92", "O1 | 1.01 -0.99 1.11 | 0.04 -0.16 0.04 | 0.63 0.23 | -0.65 -0.83", "O2 | -1.96 1.00 -0.73 | 0.00 -0.01 0.00 | 0.01 0.00 | -1.31 -1.32", "O3 | -1.90 -1.77 1.60 | -0.01 0.03 -0.03 | 0.00 0.00 | -1.31 -1.31", "O4 | -1.61 -1.66 -1.06 | -0.04 -0.03 -0.04 | 0.02 0.02 | -1.31 -1.31", "O5 | -1.60 0.87 1.94 | 0.00 0.02 0.01 | 0.02 0.00 | -1.31 -1.32", "In1 | 2.19 -0.47 -2.18 | -0.11 -0.04 0.17 | 0.03 0.01 | 1.94 1.94", "In2 | -0.54 1.85 -2.17 | -0.01 0.00 0.00 | 0.00 0.00 | 1.94 1.93", "In3 | 2.21 2.26 0.23 | -0.01 -0.03 -0.02 | 0.03 0.02 | 1.95 1.94", "O6 | 0.68 3.12 -1.04 | 0.00 0.00 0.00 | 0.01 0.01 | -1.30 -1.30", "O7 | 3.35 0.94 -1.07 | 0.04 0.00 0.01 | 0.01 0.00 | -1.29 -1.30", "O8 | 1.08 0.99 -3.29 | -0.01 -0.01 0.03 | 0.00 0.00 | -1.29 -1.30", "In4 | 2.22 -0.38 3.13 | -0.04 -0.01 -0.08 | 0.02 0.02 | 1.97 1.98", "In5 | 2.25 -3.10 0.71 | -0.03 0.06 0.04 | 0.02 0.01 | 1.97 1.98", "O9 | 3.45 -1.42 -3.55 | -0.04 0.04 0.07 | 0.00 0.00 | -1.31 -1.31"]}, "curves_in_HSE06": {"columns": "x | Q in u½Å | the cell's energy in eV above its own minimum, of Ga_In–N_O(+3) | of Ga_In–N_O(+2). Brackets mark a point that the curve leaves out, as one charge's electrons are changing their state there or before it, and a dash one that wasn't obtained.", "points": ["-1.57 | -5.52 | 2.573 | –", "-1.14 | -4.00 | 1.391 | –", "-0.74 | -2.61 | 0.597 | –", "-0.36 | -1.26 | 0.141 | (1.379)", "0.00 | 0.00 | 0.000 | 1.043", "0.25 | 0.88 | 0.068 | 0.608", "0.50 | 1.76 | 0.271 | 0.277", "0.75 | 2.64 | 0.603 | 0.071", "1.00 | 3.51 | 1.053 | 0.000", "1.35 | 4.76 | (1.825) | 0.149", "1.70 | 5.99 | (2.424) | 0.612", "2.05 | 7.22 | – | 1.414", "2.41 | 8.47 | – | 2.617"]}, "host_crystal": {"primitive_cell_Å": ["5.0785 5.0785 5.0785", "5.0785 -5.0785 -5.0785", "-5.0785 5.0785 -5.0785"], "supercell_matrix": [[-1, 1, 0], [-1, -1, -2], [-1, -2, -1]], "nearest_image_Å": 14.4, "means_over_directions_in_r²SCAN": {"optical_permittivity": 4.31, "static_permittivity": 10.5, "mean_longitudinal_optical_phonon_meV": 70}, "masses_of_one_band_and_valley_in_HSE06": {"electron": {"density_of_states": 0.22, "harmonic_mean": 0.22}, "hole": {"density_of_states": 5.0, "harmonic_mean": 4.4}}}, "notes_on_the_results": {"notes_with_values_in_HSE06_unless_they_name_another_method": ["In Ga_In–N_O(+3), N has left its site.", "In Ga_In–N_O(+2), N has left its site."]}, "run_times": ["HSE06 relaxation and search for lower electronic states in our DFT code, 3 runs (160 atoms): 28 to 39 s each on one H100.", "HSE06 in our DFT code: both charges' relaxations, the points of both curves, and the searches for lower electronic states (160 atoms): 298 s on one H100.", "HSE06 relaxation of the perfect supercell, and band edges in the primitive cell, in our DFT code (160 atoms): 18 s on one H200.", "HSE06 electron–phonon couplings with the band edges in our DFT code (160 atoms): 295 s on one H100.", "DD-r²SCAN in our DFT code: both charges' relaxations, the points of both curves, and the searches for lower electronic states (160 atoms): 337 s on one H100.", "DD-r²SCAN relaxation of the perfect supercell, and band edges in the primitive cell, in our DFT code (160 atoms): 17 s on one H100.", "HISS in our DFT code: both charges' relaxations, the points of both curves, and the searches for lower electronic states (160 atoms): 354 s on one H100.", "HISS relaxation of the perfect supercell, and band edges in the primitive cell, in our DFT code (160 atoms): 38 s on one H200.", "r²SCAN in our DFT code: both charges' relaxations, the points of both curves, and the searches for lower electronic states (160 atoms): 1,287 s on 32 vCPUs (AMD EPYC 9755).", "r²SCAN relaxation of the perfect supercell, and band edges in the primitive cell, in our DFT code (160 atoms): 28 s on 32 vCPUs (AMD EPYC)."]}